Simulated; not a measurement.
{"material": "amorphous Al₆₉Ta₁₃Zr₁₀Sc₈ oxide", "family": "amorphous high-κ oxides", "design": {"base": "Al", "second": "Sc", "second_percent": 8, "third": "Ta", "third_percent": 13, "fourth": "Zr", "fourth_percent": 10, "nitrogen": 0}, "nominal_atomic_percent": {"Al": 25.75, "O": 62.69, "Sc": 2.99, "Ta": 4.85, "Zr": 3.73}, "method": "One cell of this glass, which learned potentials quenched from the melt and DFT then relaxed. One cell's values scatter about the glass's. Springs kept the hot anions from pairing. So fast a quench leaves more disorder than a real glass has, and the composition may really crystallise or unmix. VASP then calculated the cells in r²SCAN+rVV10 at one k-point, without spin. A cell counts as relaxed if no force is over 0.15 eV/Å. A learned potential proposes how the ions follow a strain or a field, and directions in which it slides are pinned. That can leave one cell's modulus a fifth too high. The moduli are Voigt's averages, an upper bound. Neighbours are counted within 1.32 times the cation's usual distance to its three nearest anions, and their means are over the cations. The mean bond length averages each kind of bond's median. The formation energy is from the elements' crystals and molecules, whose runs had their own cutoff and k-meshes, with no correction. The electrons' responses are plain r²SCAN's. The spectrum is of independent electrons on a finer mesh, with the empty bands raised by HSE06's shift. Tauc's line is fitted where α is 30,000 to 200,000 per cm, and no gap is given where it ends well below the cells' lowest transitions. The index is at 633 nm, from ε∞ in a finite field, with that spectrum's dispersion.", "check_against_measurements": {"summary": "Against measurements on dense films and bulk glasses of oxides and oxynitrides, this method's mean error, and its root-mean-square error in a change, were: density 1% low and 5% (45 cases); Young's modulus 18% low and 21% (29 cases); index 1% high and 3% (34 cases); dielectric constant κ 3% low and 37% (76 cases); Tauc gap 13% low and 23% (31 cases, and 1 with no value). Over amorphous materials of all sorts, they were 1% high and 2% for 50 bond lengths, and 1% high and 13% for 53 coordination numbers. No formation energy or thermal conductivity was compared.", "properties": {"density": {"bar": "met", "least_change_taken_as_resolved": "12%"}, "Young's modulus": {"bar": "missed, with an error in a change of 21% (23% among films), against a bar of 11% and 64% for predicting no change", "least_change_taken_as_resolved": "26%"}, "refractive index": {"bar": "missed, with an error in a change of 4.1% among films, against a bar of 3.5% and 19% for predicting no change", "least_change_taken_as_resolved": "7%"}, "dielectric constant κ": {"bar": "missed, with an error in a change of 37% (45% among films), against a bar of 15% and 90% for predicting no change", "least_change_taken_as_resolved": "57%"}, "Tauc gap": {"bar": "missed, with an error in a change of 23%, against a bar of 9% and 39% for predicting no change", "least_change_taken_as_resolved": "26%"}, "mean bond length": {"bar": "missed, with an error in a change of 2.7% among films, against a bar of 2% and 22% for predicting no change", "least_change_taken_as_resolved": "4%"}, "mean coordination number": {"bar": "missed, with an error in a change of 13% (15% among films), against a bar of 10% and 69% for predicting no change", "least_change_taken_as_resolved": "17%"}}}, "atoms_in_the_cell": {"Al": 26, "O": 64, "Sc": 3, "Ta": 5, "Zr": 4}, "density_g_per_cm3": 4.543, "youngs_modulus_gpa": 150.47, "mean_coordination": 5.263, "mean_bond_length_angstrom": 1.919, "formation_energy_ev_per_atom": -3.298, "static_dielectric_constant": 12.896, "refractive_index": 1.863, "tauc_gap_ev": 5.125, "bulk_modulus_gpa": 121.411, "shear_modulus_gpa": 58.166, "electronic_dielectric_constant": 3.385, "hse06_gap_between_levels_at_gamma_ev": 5.214, "failures": [], "structure_from_the_learned_potential": {"cubic_cell_side_angstrom": 10.482, "positions_angstrom": {"Al": [[1.341, 3.049, 2.733], [4.579, 6.706, 9.991], [6.339, 4.595, 8.759], [8.501, 6.251, 7.601], [8.581, 5.727, 0.287], [3.149, 5.363, 2.252], [1.317, 1.6, 9.472], [5.681, 4.509, 1.35], [5.236, 2.655, 6.48], [8.057, 0.111, 2.278], [6.047, 2.459, 3.528], [2.324, 9.21, 10.254], [0.924, 7.658, 2.121], [10.139, 7.934, 9.762], [3.438, 8.489, 2.703], [9.594, 2.475, 0.438], [1.078, 4.838, 10.404], [3.918, 1.572, 9.523], [4.862, 0.035, 4.948], [8.65, 9.215, 4.354], [1.734, 4.695, 5.448], [8.475, 3.326, 2.612], [3.834, 0.875, 1.937], [4.399, 4.713, 4.599], [1.947, 9.286, 4.897], [7.765, 1.019, 5.351]], "O": [[4.932, 1.07, 3.341], [7.359, 10.389, 3.875], [4.316, 5.589, 0.807], [4.541, 4.295, 2.798], [7.779, 5.561, 9.116], [1.433, 3.088, 4.511], [0.226, 5.548, 5.146], [0.744, 8.742, 0.714], [10.196, 2.529, 2.38], [0.617, 1.209, 7.835], [7.168, 9.546, 1.182], [1.183, 8.611, 8.807], [5.117, 6.21, 5.19], [0.28, 1.024, 0.278], [8.253, 1.497, 1.295], [4.187, 7.886, 7.25], [3.71, 3.703, 6.065], [5.784, 3.559, 4.869], [8.643, 10.078, 6.012], [1.337, 3.552, 7.054], [2.263, 1.568, 2.357], [9.136, 9.446, 9.017], [2.571, 7.048, 2.057], [5.874, 9.029, 5.437], [3.607, 9.332, 4.277], [6.658, 3.185, 2.063], [1.662, 8.374, 6.386], [9.802, 7.358, 7.906], [1.757, 4.399, 1.577], [10.16, 6.62, 2.655], [3.326, 7.875, 9.659], [7.812, 2.315, 4.035], [10.37, 6.154, 10.396], [7.662, 6.379, 5.991], [8.662, 2.22, 6.35], [6.997, 5.846, 1.407], [2.656, 0.325, 9.513], [3.195, 9.734, 1.416], [7.865, 7.775, 3.427], [8.414, 4.754, 3.801], [2.468, 5.817, 6.748], [5.922, 7.788, 10.374], [1.444, 8.908, 3.254], [6.497, 0.148, 9.268], [6.466, 3.77, 7.243], [9.133, 4.655, 7.108], [9.768, 8.095, 5.188], [4.493, 2.342, 8.077], [6.04, 1.184, 5.816], [0.832, 0.076, 5.405], [7.001, 7.931, 7.933], [5.122, 7.902, 2.547], [0.297, 3.348, 9.755], [8.489, 2.358, 9.382], [4.759, 1.443, 0.559], [8.489, 7.63, 0.221], [4.841, 5.581, 8.58], [9.561, 9.932, 2.894], [8.914, 4.119, 1.01], [5.981, 3.726, 10.204], [2.652, 2.84, 9.605], [3.508, 0.861, 5.86], [2.161, 5.611, 9.195], [2.761, 5.292, 4.086]], "Sc": [[7.758, 3.983, 5.649], [0.712, 0.16, 2.028], [6.78, 1.879, 10.439]], "Ta": [[7.302, 9.004, 9.502], [9.341, 6.372, 4.299], [5.842, 7.474, 6.318], [6.776, 7.715, 1.822], [2.481, 7.353, 7.833]], "Zr": [[1.795, 1.729, 6.015], [9.696, 2.936, 7.878], [10.203, 9.248, 7.051], [3.162, 4.18, 8.073]]}}, "structure_relaxed_by_dft": {"cubic_cell_side_angstrom": 10.459, "positions_angstrom": {"Al": [[1.351, 3.041, 2.737], [4.556, 6.705, 9.957], [6.341, 4.605, 8.742], [8.508, 6.265, 7.592], [8.591, 5.693, 0.276], [3.132, 5.356, 2.245], [1.312, 1.625, 9.475], [5.657, 4.498, 1.308], [5.248, 2.67, 6.463], [7.929, 0.139, 2.334], [5.98, 2.523, 3.464], [2.315, 9.214, 10.254], [0.952, 7.784, 2.236], [10.134, 7.932, 9.756], [3.535, 8.429, 2.634], [9.566, 2.456, 0.43], [1.08, 4.83, 10.38], [3.906, 1.58, 9.487], [4.965, 10.408, 4.85], [8.527, 9.174, 4.398], [1.716, 4.694, 5.442], [8.465, 3.289, 2.604], [3.82, 0.857, 1.908], [4.38, 4.681, 4.583], [2.189, 9.525, 4.947], [7.692, 1.029, 5.352]], "O": [[4.902, 1.108, 3.31], [7.165, 10.302, 3.903], [4.281, 5.575, 0.793], [4.548, 4.249, 2.783], [7.794, 5.524, 9.098], [1.401, 3.071, 4.519], [0.228, 5.556, 5.146], [0.749, 8.756, 0.752], [10.185, 2.474, 2.404], [0.622, 1.235, 7.83], [7.135, 9.528, 1.176], [1.178, 8.641, 8.797], [5.066, 6.163, 5.225], [0.266, 1.025, 0.282], [8.232, 1.477, 1.296], [4.177, 7.893, 7.285], [3.683, 3.612, 5.998], [5.8, 3.572, 4.861], [8.594, 10.091, 5.999], [1.337, 3.571, 7.042], [2.257, 1.556, 2.342], [9.121, 9.421, 9.015], [2.542, 7.05, 2.116], [5.923, 8.962, 5.535], [3.788, 9.17, 4.182], [6.661, 3.196, 2.009], [1.713, 8.454, 6.348], [9.842, 7.339, 7.887], [1.748, 4.379, 1.573], [10.166, 6.691, 2.667], [3.28, 7.851, 9.647], [7.75, 2.238, 3.968], [10.346, 6.135, 10.349], [7.641, 6.29, 5.982], [8.604, 2.243, 6.321], [7.002, 5.792, 1.349], [2.639, 0.351, 9.513], [3.301, 9.672, 1.368], [7.83, 7.724, 3.438], [8.428, 4.714, 3.784], [2.487, 5.815, 6.712], [5.918, 7.761, 10.314], [1.485, 9.092, 3.304], [6.474, 0.159, 9.223], [6.442, 3.752, 7.249], [9.14, 4.655, 7.103], [9.677, 8.069, 5.226], [4.385, 2.269, 7.968], [5.955, 1.169, 5.817], [0.77, 0.136, 5.42], [7.071, 7.842, 7.923], [5.148, 7.723, 2.47], [0.296, 3.336, 9.735], [8.449, 2.37, 9.363], [4.749, 1.457, 0.546], [8.47, 7.611, 0.24], [4.868, 5.611, 8.53], [9.428, 9.943, 2.973], [8.933, 4.093, 1.019], [5.907, 3.704, 10.139], [2.657, 2.87, 9.593], [3.328, 0.518, 5.662], [2.161, 5.591, 9.163], [2.746, 5.233, 4.058]], "Sc": [[7.752, 4.016, 5.644], [0.593, 0.248, 2.116], [6.759, 1.873, 10.418]], "Ta": [[7.295, 8.995, 9.48], [9.318, 6.37, 4.286], [5.82, 7.393, 6.377], [6.821, 7.663, 1.78], [2.446, 7.374, 7.804]], "Zr": [[1.791, 1.733, 6.029], [9.664, 2.928, 7.86], [10.214, 9.256, 6.993], [3.151, 4.182, 8.036]]}}, "run_times": ["melt and quench on the learned potential PET-MAD-S 1.6 (with VASP's single points, to correct its pressure), 6 runs (99 to 102 atoms): 8,075 to 8,528 s each on 4 vCPUs (AMD EPYC).", "r²SCAN+rVV10 relaxation in VASP, 6 runs (99 to 102 atoms): 327 to 1,698 s each on 16 vCPUs (AMD EPYC).", "r²SCAN response to a field in VASP, 4 runs (99 to 102 atoms): 1,435 to 2,393 s each on 16 vCPUs (AMD EPYC).", "r²SCAN+rVV10 force constants in VASP, 4 runs (99 to 102 atoms): 698 to 864 s each on 16 vCPUs (AMD EPYC).", "r²SCAN+rVV10 elastic constants in VASP, 6 runs (99 to 102 atoms): 696 to 1,580 s each on 16 vCPUs (AMD EPYC, Intel Xeon).", "HSE06 levels in VASP, 4 runs (99 to 102 atoms): 145 to 694 s each on 16 vCPUs (AMD EPYC).", "r²SCAN optical spectrum in VASP, 4 runs (99 to 102 atoms): 591 to 771 s each on 16 vCPUs (AMD EPYC, Intel Xeon)."]}